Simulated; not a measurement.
{"formula": "VMnFe2", "space_group": "P4/mmm", "property": "magnetic ground state among collinear orders", "method": {"name": "r²SCAN", "program": "dft", "known_error": "On metals of V to Ni other than oxides and halides in our tests, it told rightly whether a magnet has a net moment or is an antiferromagnet in 82 of 96, made strong magnets' net moments 14% too large on average, and gave moments to 13 of 22 that have no magnetic order. Its competing phases and elements may have used any of our builds. Put on one zero, their energies agreed within 0.13 meV per atom in nine of ten, but about one magnetic run in fifty ended in another state."}, "notes": ["The moments are spins alone, and a site's is that within a sphere whose radius is about 0.4 of its atom's shortest bond.", "The polarisation is averaged over about 0.1 eV.", "Moments that are too large can reverse the polarisation's sign, as they do in iron.", "r²SCAN puts the magnetic metals Cr, Fe and Co too low in energy beside many of their compounds, so one that has been made can seem unstable, most of all where that element is among its competing phases.", "In our tests r²SCAN made most magnetic metals' net moments too large, a few by over half. A weak moment can be several times too large, and even a large one may not be real."], "caution": "Some of these results are doubtful; see the notes after them.", "structure": {"cell": {"a": 4.018, "c": 3.026}, "sites": [["V", "1a", 0, 0, 0], ["Mn", "1c", 0.5, 0.5, 0], ["Fe", "2e", 0, 0.5, 0.5]], "relaxed_in": "r²SCAN", "starting_structure": "a calculated one from the Alexandria database"}, "values": {"magnetic_order": "ferrimagnetic", "kind_of_order_is_decided_in_this_method": true, "net_moment_μB_per_formula_unit": 5.18, "magnetisation_T": 1.24, "site_moments_μB": {"V": -1.72, "Mn": 2.84, "Fe": 2.33}, "spin_polarisation_at_fermi_level_percent": 0, "list_of_orders": [{"order": "the ground state's order (spins opposed in all of the Fe–V pairs at 2.52 Å, none of the Fe–Mn pairs at 2.52 Å and none of the Fe–Fe pairs at 2.84 Å)", "energy_meV_per_magnetic_atom": 0}, {"order": "spins opposed in half of the Fe–Mn pairs at 2.52 Å and half of the Fe–Fe pairs at 2.84 Å (0.1 μB on V)", "energy_meV_per_magnetic_atom": 127}, {"order": "spins opposed in half of the Fe–V pairs at 2.52 Å, half of the Fe–Mn pairs at 2.52 Å and none of the Fe–Fe pairs at 2.84 Å (0.6 μB on V)", "energy_meV_per_magnetic_atom": 146}, {"order": "Fe opposed to V and Mn (spins opposed in all of the Fe–V pairs at 2.52 Å, all of the Fe–Mn pairs at 2.52 Å and none of the Fe–Fe pairs at 2.84 Å) (1.3 μB on V and 3.4 μB on Mn)", "energy_meV_per_magnetic_atom": 196}]}, "ground_state": {"method": "r²SCAN", "program": "dft", "energy_above_hull_meV_per_atom": 107}, "notes_on_the_results": {"notes": ["By their coarse meshes of k-points, the list's energies can be several meV off.", "Spins are opposed in all of the Fe–V pairs at 2.51 Å and in none of the Fe–Fe pairs at 2.84 Å.", "This is the lowest state found from 18 collinear starts. The list's distances and energies, per V or Mn or Fe atom, are from rougher runs with fewer k-points, on the structure relaxed from parallel spins. Some spins of a parallel start turned over by themselves, so there is no relaxed parallel state to compare with. The list leaves out further states, from +148 up."]}}